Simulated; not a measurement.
{"formula": "Ba2CoCl6", "space_group": "P2_1/c", "property": "a calculation that gave no result", "of": {"calculation": "the dielectric response"}, "method": {"name": "the dielectric response, for the crystal as relaxed in r²SCAN+U+rVV10 (U = 2.3 eV on Co)", "program": "dft"}, "notes": ["Perturbation theory here doesn't take r²SCAN+U+rVV10 with spin. So this calculation moves atoms for the vibrations and the Born charges, and takes the electronic permittivity from HSE06, or failing that from PBEsol. It also repeats the whole in PBEsol, for comparison.", "The remaining notes are on the crystal's structure and ground state.", "In our tests on five chlorides and bromides, the gap in r²SCAN with a U was up to 1.5 eV too narrow.", "r²SCAN+U+rVV10 can choose the wrong magnetic order, or give one to a crystal that really has none."], "caution": "The crystal's structure or ground state is in some doubt; see the notes after the results.", "structure": {"cell": {"a": 9.058, "b": 8.08, "c": 15.588, "beta": 125.18}, "sites": [["Ba", "4e", 0.0257, 0.2204, 0.4055], ["Ba", "4e", 0.4332, 0.1061, 0.2961], ["Co", "4e", 0.2996, 0.6425, 0.4317], ["Cl", "4e", 0.0102, 0.0783, 0.2055], ["Cl", "4e", 0.2113, 0.1032, 0.6357], ["Cl", "4e", 0.249, 0.5679, 0.5701], ["Cl", "4e", 0.286, 0.5735, 0.961], ["Cl", "4e", 0.3634, 0.7304, 0.3034], ["Cl", "4e", 0.3695, 0.149, 0.9253]], "relaxed_in": "r²SCAN+U+rVV10 (U = 2.3 eV on Co)", "starting_structure": "a measured one from the Crystallography Open Database"}, "ground_state": {"method": "r²SCAN+U+rVV10", "program": "dft", "energy_above_hull_meV_per_atom": 8, "magnetic_order": "antiferromagnetic", "kind_of_order_is_decided_in_this_method": false}, "notes_on_the_results": {"notes": ["It was stopped before it finished.", "The remaining notes are on the crystal's structure and ground state.", "The magnetic order is undecided, since the lowest states are too close to rank with confidence."]}, "run_times": {"this_calculation": ["r²SCAN+U+rVV10 finite-difference Γ-point phonons with their ground state, unfinished (36 atoms, 12 k-points, spin-polarised): 5.1 h on 16 vCPUs (Intel Xeon)."]}}